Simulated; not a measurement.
{"formula": "La2Mg4RuCu", "space_group": "Amm2", "property": "optical response and colour of a metal", "method": {"name": "r²SCAN", "program": "dft", "known_error": "In our tests on 21 metals, its reflectance near 633 nm missed the measured one by 4 percentage points in the median, but by 19 to 28 in copper, TiN and AuAl₂, and in an earlier test by 38 in VN."}, "notes": ["The spectrum is that of independent particles, without local fields or spin–orbit coupling. The free electrons' damping isn't calculated, but taken as 0.1 eV. The transitions between bands are smeared by 0.1 eV, and their lifetimes, which would smooth peaks and dips, are left out.", "A reflectance is a flat surface's at normal incidence, and the colour is that of its mirror reflection in daylight. They and ε are means over polarisations. The film is free-standing and has that mean ε, and the sunlight is AM1.5G. The sphere is far smaller than the wavelength, and a value for a range is a mean over photon energy.", "r²SCAN misplaces the f levels of La, so the transitions from or to them are unreliable.", "The lowest plasmon is taken as the first energy at which ε₁ rises through zero with an ε₂ under 2, or under 5 if that zero is sharp. The strongest peak of energy loss can lie far higher. Over 8 eV ε₁ often grazes zero, so the plasmon can be many eV wide, and another zero could have counted. Its energy hasn't been tested against measurement."], "caution": "The crystal's structure or ground state is in some doubt; see the notes after the results.", "values": {"unscreened_plasma_energy_of_free_electrons_eV": 3.07, "least_unscreened_plasma_energy_over_polarisations_eV": 2.23, "polarisation_of_plasmon_and_onset": "along b", "lowest_plasmon_eV": 11.17, "interband_onset_eV": null, "reflectance_percent": {"450 nm": 55, "550 nm": 57, "633 nm": 59, "650 nm": 59}, "permittivity_at_633_nm": {"ε1": -5.0, "ε2": 19}, "interband_ε2": {"0.5 eV": 78, "0.75 eV": 44, "1 eV": 33, "1.25 eV": 26, "1.5 eV": 23, "2 eV": 18, "3 eV": 9.8, "5 eV": 4.6}, "plasmonic_quality_−ε1/ε2_at_633_nm": 0.27, "colour_CIELAB": {"L*": 80, "a*": 1, "b*": 2, "C*": 2}, "sunlight_absorbed_by_an_opaque_piece_percent": 40, "daylight_through_a_10_nm_film_percent": 27, "width_of_hyperbolic_range_eV": 0.0, "absorption_of_a_small_sphere_in_water_um2_per_um3": {"400 to 700 nm": 21, "700 to 1350 nm": 5.6}, "mean_interband_ε2_from_800_to_2500_nm": 38}, "structure": {"cell": {"a": 8.088, "b": 4.509, "c": 10.247}, "sites": [["La", "2a", 0, 0, 0], ["La", "2b", 0.5, 0, 0.1005], ["Mg", "4c", 0.1957, 0, 0.7007], ["Mg", "4c", 0.3008, 0, 0.385], ["Ru", "2a", 0, 0, 0.2327], ["Cu", "2b", 0.5, 0, 0.815]], "relaxed_in": "r²SCAN", "starting_structure": "a calculated one from the Open Quantum Materials Database"}, "ground_state": {"method": "r²SCAN", "program": "dft", "energy_above_hull_meV_per_atom": 4, "magnetic_order": "none"}, "notes_on_the_results": {"notes": ["The free electrons' plasma energy is 3.07 eV (3.0 along a, 3.8 along b and 2.2 along c). The plasmon is given for light polarised along b, where the crystal conducts best. With the transitions between bands, the lowest plasmon lies at 11.17 eV, where that polarisation's ε₁ rises through zero and ε₂, with the free electrons' part, is 0.65.", "For light polarised along b, the ε₂ of the transitions between bands is already over 1 at 0.3 eV, the lowest energy that is looked at, so no onset is given. A clear window, in which it stays under 1 just above the plasmon, is looked for only where the plasmon lies under 5 eV.", "At 633 nm, by axis, ε is −2.9 + 15i along a, −10 + 16i along b and −1.6 + 24i along c. Depending on the polarisation, it reflects 54% along a, 66% along b and 58% along c, a contrast of 12 points.", "The absorption of a small sphere of it in water has no strong, clear peak between 0.5 and 5 eV, but rises to 104 μm² per μm³ by 5 eV. The sphere's plasmon needs ε₁ near −3.5 and a small ε₂.", "From 1.13 eV to 1.75 eV, ε₁ is negative for one polarisation and positive for another, and that is the widest of several such stretches. But to count as hyperbolic it has to be larger in size than ε₂ in both, and no such range is 0.05 eV wide. Within that stretch it comes nearest at 1.56 eV, where ε is −4.4 + 17i along a, −9.8 + 24i along b and 6.0 + 28i along c.", "The remaining notes are on the crystal's structure and ground state.", "The crystal's relaxation moved far from the starting structure."]}, "run_times": {"this_property": ["r²SCAN single point with independent-particle optics (8 atoms, 400 k-points, 200-point k-mesh for the optics, 132 bands, k·p interpolation between the k-points): 1.9 min on 4 vCPUs (AMD EPYC)."]}}